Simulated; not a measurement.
{"material": "amorphous Si₇₂Al₂₈ oxide", "family": "silicate glasses and oxynitrides", "design": {"base": "Si", "second": "Al", "second_percent": 28, "third": null, "third_percent": 0, "fourth": null, "fourth_percent": 0, "nitrogen": 0}, "nominal_atomic_percent": {"Al": 9.79, "O": 65.03, "Si": 25.17}, "method": "One cell of this glass, which learned potentials quenched from the melt and DFT then relaxed. One cell's values scatter about the glass's. Springs kept the hot anions from pairing. So fast a quench leaves more disorder than a real glass has, and the composition may really crystallise or unmix. VASP then calculated the cells in r²SCAN+rVV10 at one k-point, without spin. A cell counts as relaxed if no force is over 0.15 eV/Å. A learned potential proposes how the ions follow a strain or a field, and directions in which it slides are pinned. That can leave one cell's modulus a fifth too high. The moduli are Voigt's averages, an upper bound. Neighbours are counted within 1.32 times the cation's usual distance to its three nearest anions, and their means are over the cations. The mean bond length averages each kind of bond's median. The formation energy is from the elements' crystals and molecules, whose runs had their own cutoff and k-meshes, with no correction. The electrons' responses are plain r²SCAN's. The spectrum is of independent electrons on a finer mesh, with the empty bands raised by HSE06's shift. Tauc's line is fitted where α is 30,000 to 200,000 per cm, and no gap is given where it ends well below the cells' lowest transitions. The index is at 633 nm, from ε∞ in a finite field, with that spectrum's dispersion.", "check_against_measurements": {"summary": "Against measurements on dense films and bulk glasses of oxides and oxynitrides, this method's mean error, and its root-mean-square error in a change, were: density 1% low and 5% (45 cases); Young's modulus 18% low and 21% (29 cases); index 1% high and 3% (34 cases); dielectric constant κ 3% low and 37% (76 cases); Tauc gap 13% low and 23% (31 cases, and 1 with no value). Over amorphous materials of all sorts, they were 1% high and 2% for 50 bond lengths, and 1% high and 13% for 53 coordination numbers. No formation energy or thermal conductivity was compared.", "properties": {"density": {"bar": "met", "least_change_taken_as_resolved": "12%"}, "Young's modulus": {"bar": "missed, with an error in a change of 21% (23% among films), against a bar of 11% and 64% for predicting no change", "least_change_taken_as_resolved": "26%"}, "refractive index": {"bar": "missed, with an error in a change of 4.1% among films, against a bar of 3.5% and 19% for predicting no change", "least_change_taken_as_resolved": "7%"}, "dielectric constant κ": {"bar": "missed, with an error in a change of 37% (45% among films), against a bar of 15% and 90% for predicting no change", "least_change_taken_as_resolved": "57%"}, "Tauc gap": {"bar": "missed, with an error in a change of 23%, against a bar of 9% and 39% for predicting no change", "least_change_taken_as_resolved": "26%"}, "mean bond length": {"bar": "missed, with an error in a change of 2.7% among films, against a bar of 2% and 22% for predicting no change", "least_change_taken_as_resolved": "4%"}, "mean coordination number": {"bar": "missed, with an error in a change of 13% (15% among films), against a bar of 10% and 69% for predicting no change", "least_change_taken_as_resolved": "17%"}}}, "atoms_in_the_cell": {"Al": 10, "O": 67, "Si": 26}, "density_g_per_cm3": 2.44, "youngs_modulus_gpa": 80.764, "mean_coordination": 4.028, "mean_bond_length_angstrom": 1.662, "formation_energy_ev_per_atom": -2.972, "static_dielectric_constant": 4.607, "refractive_index": 1.52, "tauc_gap_ev": 6.436, "bulk_modulus_gpa": 43.503, "shear_modulus_gpa": 33.918, "electronic_dielectric_constant": 2.285, "hse06_gap_between_levels_at_gamma_ev": 5.461, "failures": [], "structure_from_the_learned_potential": {"cubic_cell_side_angstrom": 11.247, "positions_angstrom": {"Al": [[2.608, 9.813, 8.141], [2.711, 3.021, 10.602], [9.472, 5.23, 10.995], [5.644, 7.077, 10.585], [7.39, 4.03, 5.967], [7.03, 6.246, 3.995], [4.381, 9.36, 10.089], [1.894, 2.043, 7.537], [2.631, 3.784, 4.986], [0.57, 10.013, 2.325]], "O": [[8.436, 8.99, 0.998], [4.349, 3.304, 10.168], [2.266, 5.826, 8.487], [1.78, 3.175, 9.056], [8.609, 8.647, 9.16], [11.161, 4.732, 7.965], [4.287, 7.973, 0.194], [5.751, 0.995, 6.827], [6.838, 7.315, 7.68], [10.935, 8.671, 8.038], [7.436, 11.153, 5.138], [2.591, 1.223, 11.092], [0.403, 1.221, 7.396], [10.978, 4.372, 10.792], [7.216, 9.989, 7.491], [6.726, 2.636, 4.937], [8.844, 4.946, 9.341], [2.002, 3.706, 6.722], [2.058, 3.955, 0.616], [10.78, 5.397, 4.701], [11.236, 5.12, 2.009], [6.071, 7.019, 5.192], [9.726, 2.469, 8.642], [2.199, 9.864, 6.497], [9.946, 10.97, 8.891], [10.662, 0.089, 2.184], [9.044, 0.751, 6.821], [9.36, 9.451, 6.059], [1.353, 3.862, 3.865], [3.053, 2.071, 4.895], [9.086, 4.204, 6.76], [4.704, 6.1, 9.578], [5.042, 1.565, 0.705], [0.438, 8.183, 5.568], [3.323, 0.678, 2.414], [4.137, 7.005, 2.754], [1.721, 10.564, 9.433], [1.629, 6.473, 3.434], [4.352, 10.375, 8.495], [5.129, 0.581, 4.258], [3.539, 5.282, 4.791], [0.024, 0.811, 10.921], [9.626, 6.881, 6.533], [6.256, 4.857, 3.34], [4.675, 2.85, 3.124], [5.66, 1.191, 9.369], [7.926, 7.355, 3.056], [0.018, 2.586, 1.572], [5.955, 8.978, 2.205], [7.221, 2.561, 2.316], [4.232, 10.474, 0.129], [6.059, 8.627, 9.71], [3.022, 7.996, 4.913], [6.949, 2.896, 10.882], [6.385, 6.996, 0.951], [4.313, 6.784, 7.13], [8.579, 4.349, 0.95], [8.201, 5.237, 4.894], [1.646, 10.323, 0.921], [9.596, 6.873, 0.189], [1.443, 9.89, 3.844], [3.383, 1.324, 7.815], [3.211, 8.279, 9.014], [6.203, 4.894, 6.812], [10.617, 9.18, 10.688], [10.924, 8.545, 1.943], [8.997, 1.634, 0.693]], "Si": [[0.474, 3.996, 0.919], [10.432, 8.312, 6.531], [10.167, 1.044, 7.979], [3.12, 6.644, 4.035], [7.368, 8.179, 1.835], [10.522, 1.239, 1.096], [0.62, 5.212, 3.474], [3.615, 6.722, 8.572], [1.49, 4.492, 8.105], [6.251, 0.977, 5.308], [3.918, 1.506, 3.671], [7.99, 2.881, 0.89], [8.3, 10.613, 6.405], [1.787, 9.048, 5.151], [9.592, 5.51, 5.715], [5.838, 6.477, 6.672], [5.512, 2.287, 10.571], [4.8, 0.681, 8.116], [3.792, 0.561, 0.861], [10.059, 9.394, 9.213], [9.968, 8.328, 0.7], [1.385, 11.203, 10.867], [7.179, 8.676, 8.45], [9.722, 4.061, 8.379], [6.197, 3.294, 3.283], [4.925, 7.838, 1.676]]}}, "structure_relaxed_by_dft": {"cubic_cell_side_angstrom": 11.214, "positions_angstrom": {"Al": [[2.617, 9.779, 8.113], [2.705, 3.005, 10.557], [9.434, 5.227, 10.984], [5.646, 7.048, 10.557], [7.355, 3.998, 5.958], [7.006, 6.229, 3.975], [4.388, 9.329, 10.058], [1.881, 2.025, 7.505], [2.619, 3.766, 4.99], [0.594, 9.979, 2.319]], "O": [[8.421, 9.007, 1.015], [4.337, 3.299, 10.109], [2.244, 5.802, 8.496], [1.756, 3.142, 9.033], [8.598, 8.586, 9.113], [11.108, 4.715, 7.942], [4.282, 7.952, 0.187], [5.737, 0.992, 6.783], [6.815, 7.267, 7.633], [10.937, 8.646, 8.016], [7.415, 11.102, 5.092], [2.591, 1.216, 11.041], [0.375, 1.232, 7.369], [10.951, 4.386, 10.754], [7.19, 9.95, 7.458], [6.699, 2.627, 4.903], [8.795, 4.955, 9.339], [1.989, 3.695, 6.711], [2.071, 3.952, 0.609], [10.737, 5.371, 4.701], [11.207, 5.118, 2.005], [6.015, 6.978, 5.157], [9.673, 2.467, 8.656], [2.213, 9.854, 6.472], [9.894, 10.928, 8.855], [10.658, 0.086, 2.173], [8.974, 0.779, 6.809], [9.351, 9.438, 6.043], [1.352, 3.847, 3.856], [3.022, 2.045, 4.901], [9.03, 4.196, 6.765], [4.696, 6.063, 9.571], [5.028, 1.584, 0.694], [0.461, 8.16, 5.543], [3.288, 0.696, 2.392], [4.127, 6.97, 2.736], [1.718, 10.536, 9.386], [1.629, 6.458, 3.443], [4.357, 10.336, 8.467], [5.103, 0.569, 4.219], [3.538, 5.254, 4.791], [0.026, 0.806, 10.874], [9.602, 6.868, 6.525], [6.246, 4.853, 3.282], [4.635, 2.856, 3.132], [5.666, 1.193, 9.324], [7.915, 7.362, 3.075], [0.03, 2.583, 1.553], [5.929, 8.97, 2.22], [7.171, 2.531, 2.294], [4.256, 10.449, 0.125], [6.055, 8.585, 9.672], [3.048, 7.978, 4.9], [6.942, 2.903, 10.836], [6.38, 6.999, 0.963], [4.276, 6.751, 7.119], [8.572, 4.326, 0.975], [8.156, 5.224, 4.894], [1.662, 10.282, 0.906], [9.535, 6.867, 0.217], [1.483, 9.875, 3.821], [3.375, 1.319, 7.792], [3.211, 8.255, 8.997], [6.141, 4.846, 6.781], [10.592, 9.153, 10.665], [10.903, 8.517, 1.963], [8.969, 1.614, 0.693]], "Si": [[0.486, 4.0, 0.915], [10.42, 8.293, 6.508], [10.109, 1.051, 7.962], [3.13, 6.619, 4.031], [7.356, 8.188, 1.853], [10.499, 1.233, 1.085], [0.613, 5.201, 3.478], [3.6, 6.691, 8.571], [1.469, 4.471, 8.097], [6.234, 0.964, 5.263], [3.882, 1.5, 3.663], [7.966, 2.863, 0.89], [8.27, 10.589, 6.377], [1.811, 9.029, 5.132], [9.549, 5.494, 5.715], [5.792, 6.436, 6.641], [5.506, 2.291, 10.519], [4.796, 0.676, 8.078], [3.79, 0.563, 0.851], [10.036, 9.355, 9.184], [9.94, 8.318, 0.719], [1.388, 11.165, 10.821], [7.168, 8.627, 8.404], [9.669, 4.057, 8.38], [6.165, 3.29, 3.257], [4.911, 7.824, 1.673]]}}, "run_times": ["melt and quench on the learned potential PET-MAD-S 1.6, 6 runs (100 to 103 atoms): 3,475 to 5,399 s each on 4 vCPUs (Intel Xeon).", "r²SCAN+rVV10 relaxation in VASP, 6 runs (100 to 103 atoms): 189 to 443 s each on 16 vCPUs (AMD EPYC, Intel Xeon).", "r²SCAN response to a field in VASP, 4 runs (100 to 103 atoms): 688 to 1,279 s each on 16 vCPUs (AMD EPYC, Intel Xeon).", "r²SCAN response to a field in VASP (again, by damped steps, as the Born charges had missed their sum rule), 2 runs (100 to 103 atoms): 985 to 1,087 s each on 16 vCPUs (Intel Xeon).", "r²SCAN+rVV10 force constants in VASP, 4 runs (100 to 103 atoms): 359 to 491 s each on 16 vCPUs (Intel Xeon).", "r²SCAN+rVV10 elastic constants in VASP, 6 runs (100 to 103 atoms): 582 to 829 s each on 16 vCPUs (AMD EPYC, Intel Xeon).", "HSE06 levels in VASP, 4 runs (100 to 103 atoms): 112 to 177 s each on 16 vCPUs (AMD EPYC, Intel Xeon).", "r²SCAN optical spectrum in VASP, 4 runs (100 to 103 atoms): 331 to 658 s each on 16 vCPUs (AMD EPYC, Intel Xeon)."]}